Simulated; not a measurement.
{"formula": "CdZnSi2P4", "space_group": "I-4", "property": "point defect", "of": {"defect": "O on P's site"}, "method": {"name": "HSE06 supercell at one k-point, with the atoms held where r²SCAN left them after a search in PBEsol, and corrected for its size", "program": "VASP 6.6.1, with our DFT code for the band gap and the permittivities, and pydefect 0.10.1 for the correction", "known_error": "Twenty donors' levels were 0.13 eV from measured ones on average, but the eight deeper than 0.1 eV were 0.3 off and the worst 1.2."}, "notes": ["Charges from +1 to −1 were calculated, in a supercell of 48 atoms whose images lie 10.2 Å apart. There, at one mean-value k-point, away from Γ, VASP relaxed eight defect structures with PBEsol, and then, with r²SCAN, the best at each charge that the defect held. A relaxation stops, often at its first step in the second functional, once it is predicted to gain under 4 meV more in the first or 8 meV in the second, and that gain is counted. One that runs out of steps may have up to 50 meV left. The size correction (after Kumagai and Oba) uses a static permittivity of 11.6 to 11.8 by axis.", "Only the nearest neighbours are listed, so longer bonds may be left out.", "The remaining notes are on the crystal's structure and ground state.", "The gap in r²SCAN is typically 20 to 30% too narrow, by our tests."], "values": {"host_band_gap_eV": 2.13, "stable_charges": [1, -1], "transition_levels": [{"charges": "+1/-1", "above_valence_band_eV": 1.61, "below_conduction_band_eV": 0.53}]}, "structure": {"cell": {"a": 5.527, "c": 10.512}, "sites": [["Cd", "2a", 0, 0, 0], ["Zn", "2c", 0, 0.5, 0.25], ["Si", "2b", 0, 0, 0.5], ["Si", "2d", 0, 0.5, 0.75], ["P", "8g", 0.2183, 0.2385, 0.6304]], "relaxed_in": "r²SCAN", "starting_structure": "a calculated one from the Open Quantum Materials Database"}, "ground_state": {"method": "r²SCAN", "program": "our DFT code", "energy_above_hull_meV_per_atom": 14, "magnetic_order": "none"}, "notes_on_the_results": {"notes": ["VASP then ran HSE06 on three of the defect's structures and on the perfect cell, with the atoms held. Those are the states that were stable in r²SCAN or might become so, and the hybrid hasn't tested any other charge. The valence-band top is the perfect cell's highest level, moved by r²SCAN's step from its k-point to the true top, and the gap of 2.1 eV is HSE06's by our DFT code.", "As the Fermi level rises through the gap, the defect's charge goes from +1 to −1. (+1/−1) lies 1.61 eV above the valence-band top and 0.53 eV below the conduction-band bottom. It takes more than one electron at once (negative U), and there the charge 0 lies 0.34 eV higher.", "Counting from the valence-band top, the study from r²SCAN's energies, in the same gap, has (+1/−1) at 1.55 eV.", "At a charge of +1, it has 2 Si at 1.72 Å, where P had 2 Si at 2.26 Å, 1 Zn at 2.40 Å and 1 Cd at 2.53 Å (of which 1 Cd is now 3.13 Å away and 1 Zn is now 3.53 Å away), and lies 0.7 Å off the site. At a charge of −1, it has 1 Si at 1.63 Å, 1 Zn at 2.07 Å and 1 Cd at 2.41 Å, where P had 2 Si at 2.26 Å, 1 Zn at 2.40 Å and 1 Cd at 2.53 Å (of which 1 Si is now 2.99 Å away), and lies 0.9 Å off the site, and one Cd atom has moved 0.8 Å towards the defect's site."]}, "run_times": {"this_property": ["Our DFT code, r²SCAN single point (8 atoms, 4×4×4 k-mesh): 6 s on 4 vCPUs (AMD EPYC).", "Our DFT code, HSE06 single point with band energies (8 atoms, 4×4×4 k-mesh, bands at 1 k-point): 25 s on 16 vCPUs (AMD EPYC).", "Our DFT code, r²SCAN single point with band energies (8 atoms, 128 k-points, bands at 4 k-points): 14 s on 4 vCPUs (Intel Xeon).", "Our DFT code, r²SCAN DFPT Γ-point phonons, permittivity and Born charges with their ground state (8 atoms, 5×5×5 k-mesh, further k-points of its own for the field's response): 24 s on 16 vCPUs (AMD EPYC).", "pydefect, finite-size charge corrections, 12 runs: 2 to 3 s each on 4 vCPUs, summing to 28 s.", "Its runs, timed or not, include those on the perfect crystal, and the semilocal search for the defect's structures."]}}